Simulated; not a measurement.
{"formula": "Fe3O2F2", "space_group": "Pmma", "property": "a calculation that gave no result", "of": {"calculation": "magnetocrystalline anisotropy", "settings": {"functional": "r2SCAN", "self-consistent": false}}, "method": {"name": "magnetocrystalline anisotropy, for the crystal as relaxed in r²SCAN+U (U = 2.5 eV on Fe)", "program": "dft"}, "notes": ["The remaining notes are on the crystal's structure and ground state.", "In our tests on oxides, the gap in r²SCAN with a U missed measured ones by 0.5 eV on average, and was about as often too wide as too narrow.", "r²SCAN+U can choose the wrong magnetic order, or give one to a crystal that really has none."], "caution": "The crystal's structure or ground state is in some doubt; see the notes after the results.", "structure": {"cell": {"a": 6.291, "b": 3.193, "c": 8.355}, "sites": [["Fe", "2a", 0, 0, 0], ["Fe", "2e", 0.25, 0, 0.3183], ["Fe", "2f", 0.25, 0.5, 0.7296], ["O", "4i", 0.0349, 0, 0.7683], ["F", "2f", 0.25, 0.5, 0.0172], ["F", "2f", 0.25, 0.5, 0.4783]], "relaxed_in": "r²SCAN+U (U = 2.5 eV on Fe)", "starting_structure": "a calculated one from the Materials Project"}, "ground_state": {"method": "r²SCAN+U", "program": "dft", "energy_above_hull_meV_per_atom": 57, "magnetic_order": "ferrimagnetic"}, "notes_on_the_results": {"notes": ["The anisotropy is not settled, since the spins' response to spin–orbit coupling comes out unstable. An unstable response may be the method's fault, or the calculated collinear order may be no minimum.", "The remaining notes are on the crystal's structure and ground state.", "Another structure of this formula, one from the Materials Project in space group P2_1/c, lies 12 meV per atom below the crystal.", "The lowest calculated mixture of competing phases rests on the fitted energy of Fe, with which that metal's compounds are usually off by 0.1 eV for each of its atoms, and seldom by over 0.3. Alloys and other metal-rich compounds of Fe are left out in r²SCAN+U, and one of them might lower the mixture.", "In its magnetic order, a distortion strains the crystal by up to 0.3% and shifts atoms by up to 0.02 Å, which is averaged out in the structure that is given."]}, "run_times": {"this_calculation": ["r²SCAN single point with force-theorem magnetic anisotropy, stopped by an error, 3 runs (14 atoms, 72 k-points, spin-polarised): 29 to 79 s each on 16 vCPUs (AMD EPYC), summing to 2.3 min."]}}